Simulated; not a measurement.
{"formula": "Mg2Rh5GaSi2", "space_group": "P4/mbm", "property": "orbital make-up of the electronic states", "method": {"name": "r²SCAN, with Löwdin's projections of the states", "program": "our DFT code", "known_error": "In our tests on 61 crystals, our DFT code and VASP agreed within 0.05 eV on a centre and 1 point on a share nine times in ten, but another choice of orbitals often changes a share by 10 to 60% of itself, and typically moves a centre by 0.1 eV, or by 0.3 for an early metal's d and 0.7 for a metal's p."}, "notes": ["Our DFT code projects the states on free atoms' orbitals, made orthogonal by Löwdin's method, and our own script averages over energy, so counts and shares are approximate.", "A shell's centre is the mean energy of the middle 80% of its filled states, over all its element's atoms, and its marks are the means around their 10% and 90% points. Its count includes its share of the bonds, so a formally empty shell has one too.", "Energies are from the Fermi level, and states are counted down to −12 eV, or −17 for Ga 4s, Ga 4p and Si 3p. A shell may have gaps between its marks, so its centre is a mean and needn't be a level. Weight in a distant band can pull a mark far out, and the centre too.", "Densities of states are of both spins, and are converged to about 5%, except beside narrow peaks and in dips. Those at the Fermi level are averaged over about 0.1 eV, so beside a steep edge they take in its tail.", "The rest of the states lies in shells that aren't named, such as most elements' outer s, or in no orbital, as between the atoms. Most metals' empty p shells aren't projected on, so their neighbours' counts and shares take in part of that weight."], "structure": {"cell": {"a": 9.546, "c": 3.191}, "sites": [["Mg", "4g", 0.1707, 0.6707, 0], ["Rh", "2c", 0, 0.5, 0.5], ["Rh", "8j", 0.0734, 0.2028, 0.5], ["Ga", "2a", 0, 0, 0], ["Si", "4g", 0.3699, 0.8699, 0]], "relaxed_in": "r²SCAN", "starting_structure": "a calculated one from the Alexandria database"}, "values": {"filled_shells": {"Rh 4d": {"electrons_per_atom": 8.6, "centre_eV": -2.98, "lower_mark_eV": -5.4, "upper_mark_eV": -1.2}, "Ga 4s": {"electrons_per_atom": 1.2, "centre_eV": -7.41, "lower_mark_eV": -8.7, "upper_mark_eV": -4.2}, "Ga 4p": {"electrons_per_atom": 2.2, "centre_eV": -3.72, "lower_mark_eV": -6.8, "upper_mark_eV": -1.1}, "Si 3p": {"electrons_per_atom": 2.8, "centre_eV": -4.88, "lower_mark_eV": -6.7, "upper_mark_eV": -1.6}}, "states_at_the_fermi_level_per_eV_per_atom": 0.29, "mean_states_per_eV_per_atom_in_ranges_from_the_fermi_level": {"−1.5 to 0 eV": 0.53, "−0.3 to 0 eV": 0.3, "0 to 0.3 eV": 0.3, "0 to 1.5 eV": 0.36}, "shares_at_the_fermi_level_percent": {"Rh 4d": 62, "Si 3p": 12, "Ga 4p": 9, "Ga 4s": 1, "the rest": 17}, "states_at_the_fermi_level_per_eV_per_atom_of_its_element": {"Rh 4d": 0.37, "Ga 4s": 0.017, "Ga 4p": 0.26, "Si 3p": 0.17}}, "ground_state": {"method": "r²SCAN", "program": "our DFT code", "energy_above_hull_meV_per_atom": 20, "magnetic_order": "none"}, "notes_on_the_results": {"notes": ["Within 1.5 eV of the Fermi level the density of states, per eV and atom and averaged over about 0.1 eV, is highest (1.11) at −1.25 eV. Within 1.5 eV of the Fermi level it is lowest (0.25) at −0.45 eV."]}, "run_times": {"this_property": ["Our DFT code, r²SCAN single point with density of states (20 atoms, 176 k-points, 1,029-point k-mesh for the density of states): 51 s on 16 vCPUs (Intel Xeon)."]}}